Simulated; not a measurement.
{"title": "On fluorinated α-Al₂O₃(0001), with 15.3 F per nm², one Al atom takes 2 PEt₃", "sort": "ligand addition", "process": "A model of a step in thermal atomic layer etching. Materials and reagents are varied systematically, so this pair needn't be a known or workable etch.", "surface": "fluorinated α-Al₂O₃(0001), with 15.3 F per nm². The reacting atom is one of the top Al atoms, chosen for its bonds to F. It starts with 3 O and 3 F as neighbours, of which no F is terminal.", "notation": "Each energy is that of its equation's right side less the left, so it's negative where energy is released. What isn't in square brackets is a gas. PEt₃ is triethylphosphine.", "series": [{"series": "On fluorides and fluorinated surfaces, a metal atom takes 2 PEt₃", "what_changes": "the surface", "here": "fluorinated α-Al₂O₃(0001), with 15.3 F per nm²"}, {"series": "On fluorinated α-Al₂O₃(0001), with 15.3 F per nm², one Al atom takes 2 of a neutral base", "what_changes": "the ligand", "here": "PEt₃"}, {"series": "On fluorinated α-Al₂O₃(0001), with 15.3 F per nm², one Al atom takes one PEt₃ after another", "what_changes": "their number", "here": 2}], "method": {"slab": "The slab was cut from the bulk crystal, with 4 Al–O₃–Al layers, of which the lowest is held. Each outer Al and its three O were replaced by three F. Its back has the same ending, which is held too. For this record DFT relaxed all but the 28 held atoms of the slab's 126 (Al₄₂O₄₂F₄₂), in a periodic cell of 12.58 by 12.58 Å at 120° (1.37 nm²) that is 25 Å high.", "dft": "Plane-wave PAW DFT in our DFT code, with a cutoff of 570 eV (around which the plane waves fade out), the Γ point alone, Gaussian smearing of 0.02 eV and a dipole correction. Each gas is one molecule in a box, at the same cutoff. Structures were converged on r²SCAN+rVV10's own forces, to 0.03 eV/Å unless a doubt says otherwise, by our optimiser, in which a learned potential only chooses the next point. Each energy is then a single point with a search for lower electronic states, magnetic ones included. The values in HSE06-D3(BJ), rev-vdW-DF2, RPBE and ωB97M-V are such single points on r²SCAN+rVV10's structures, and not those methods' own minima or saddles. RPBE has no dispersion term, so can put a state that dispersion binds, as it does a large adsorbed molecule, far too high.", "search": "Each changed surface was searched with the potential PET-MAD-S 1.6, learned from r²SCAN without spin, with D3(BJ) added, in 480 relaxations from random starts, short hot dynamics, ligands placed anew and hops of anions. Only forms in which every ligand is whole and bonded to the reacting atom, and no other metal atom has moved by over 1.6 Å, were counted. Those counts include a deeper search, from new starts and with more moves of anions, for the surface with 2 PEt₃ on its Al atom and the surface without its Al atom and 3 F. The vacancy was also searched without the limit on moves, which gained 0.1 eV at most. Molecules' shapes and spins were searched with the learned potential OrbMol-v2. DFT relaxed the lowest one or few of each, and its own lowest is given. A lower form may exist."}, "known_errors": ["This sort of step hasn't been checked against measurements on surfaces.", "A search with twice the effort and another seed led DFT to a form of one of the changed surfaces over 0.1 eV lower in 11 of 46 repeated cases (by up to 1.33 eV). Those repeats were made without any deeper search. On halides, slabs with 1.5 to 2.1 times the atoms changed 12 cases' energies by 0.076 eV on average (2.1% of their mean size), and by at most 0.22. VASP, on the same structures and where it found the same total moments, changed 26 cases' energies by 0.035 eV on average (1.3% of their mean size), and by at most 0.18. A finer k-mesh changed 24 cases' energies by 0.007 eV on average (0.2% of their mean size), and by at most 0.08.", "With two or more ligands on the atom, one search alone can miss a far lower form. ", "Molecules and crystals passed our check of the changes between like cases, against measured or tabulated enthalpies, which include the vibrations that these energies lack. r²SCAN+rVV10's mean errors, with their shares of the enthalpies' mean size, were 0.17 eV (5%) for 19 sublimations of halides, 0.10 eV (9%) for 13 gaseous dimers and adducts, 0.31 eV (33%) for 9 gas reactions that each exchange two to four F for Cl (half of it from InF₃ alone) and 0.33 eV (35%) for 4 reactions that form gaseous acetylacetonates. In the first two groups its values mostly lie above the enthalpies. On r²SCAN+rVV10's structures the four shares were 4, 8, 50 and 52% in HSE06-D3(BJ); 11, 10, 39 and 46% in rev-vdW-DF2; 43, 42, 41 and 53% in RPBE; 4, 5, 35 and 24% in ωB97M-V.", "Energies are electronic ones, extrapolated to no smearing, with no zero-point, thermal or entropy terms and no spin–orbit coupling. They hold for this slab and coverage, and the slab's size wasn't varied for this case.", "These are differences between minima. No barrier was calculated, nor any decomposition of the ligands, and each gas is the one written molecule, though some would condense or form larger ones."], "doubts": ["Its metal atoms are sixfold, under a closed layer of bridging F, so it's probably far less reactive than a rough fluorinated surface."], "values": [{"quantity": "energy for the atom to leave with its ligands", "definition": "[the surface with 2 PEt₃ on its Al atom] → [the surface without its Al atom and 3 F] + AlF₃(PEt₃)₂", "eV": {"r²SCAN+rVV10": 2.9, "HSE06-D3(BJ)": 2.85, "rev-vdW-DF2": 2.31, "RPBE": -0.6, "ωB97M-V": 2.96}, "agreement": "The 4 methods with dispersion agree on the sign, and span 0.65 eV, or 22% of r²SCAN+rVV10's value. RPBE, without dispersion, has the opposite sign to r²SCAN+rVV10."}, {"quantity": "energy for the atom to leave as its plain halide", "definition": "[the starting surface] → [the surface without its Al atom and 3 F] + AlF₃", "eV": {"r²SCAN+rVV10": 4.86, "HSE06-D3(BJ)": 4.6, "rev-vdW-DF2": 4.01, "RPBE": 2.45, "ωB97M-V": 4.67}, "agreement": "The 4 methods with dispersion agree on the sign, and span 0.85 eV, or 17% of r²SCAN+rVV10's value. RPBE, without dispersion, has the same sign as r²SCAN+rVV10."}, {"quantity": "energy of the whole removal from this site", "definition": "[the starting surface] + 2 PEt₃ → [the surface without its Al atom and 3 F] + AlF₃(PEt₃)₂", "eV": {"r²SCAN+rVV10": 2.38, "HSE06-D3(BJ)": 2.18, "rev-vdW-DF2": 1.83, "RPBE": 0.9, "ωB97M-V": 2.4}, "agreement": "The 4 methods with dispersion agree on the sign, and span 0.57 eV, or 24% of r²SCAN+rVV10's value. RPBE, without dispersion, has the same sign as r²SCAN+rVV10."}], "notes": ["DFT gave no minimum for the Al atom with 1 PEt₃ on it. As it relaxed the proposed forms, a ligand was no longer bonded to the reacting atom. So the values that need it aren't given.", "In the search for the surface with 2 PEt₃ on its Al atom, the learned potential met a form 0.86 eV below its own lowest, in which a ligand was no longer bonded to the reacting atom, and which DFT didn't calculate. That form was passed over, so the state may be metastable.", "With 2 PEt₃, the Al atom has moved 1.8 Å from its site, and is already partly removed."], "states": {"about": "All of these are r²SCAN+rVV10's, unless a key names another method. An atom's number is its place in the cell, and a bonded neighbour is any atom within about 1.3 times the sum of the covalent radii. A slab's gap and edges are those of the whole thin slab at its k-points, surface states and underside included, so they aren't the material's own. Where a molecule has no bound empty level, its LUMO is a state of its box. The dipole is the whole cell's, and is positive where its positive end is on top. Numbers differ from state to state. Positions are those of the reacting atom, its ligands and their bonded neighbours, or of the atoms around a vacancy, with the vacuum along +z.", "each": [{"state": "the starting surface", "formula": "Al₄₂O₄₂F₄₂", "bonded_neighbours_Å": {"Al104": "F113 1.76, F116 1.76, F120 1.76, O79 1.92, O74 1.92, O73 1.92"}, "bonds_that_tie_it_to_the_surface_Å": {"Al104": [1.76, 1.76, 1.76, 1.92, 1.92, 1.92]}, "bader_charges_e": {"Al104": 2.62}, "gap_eV": {"r²SCAN+rVV10": 7.71, "HSE06-D3(BJ)": 8.7}, "band_edges_from_the_vacuum_eV": {"r²SCAN+rVV10": {"highest_filled": -9.32, "lowest_empty": -1.61}, "HSE06-D3(BJ)": {"highest_filled": -10.19, "lowest_empty": -1.5}}, "dipole_e_Å": -0.04, "positions_Å": "O73 1.11 0.96 10.24; O74 0.28 -1.44 10.24; O79 -1.39 0.48 10.24; Al104 0.00 0.00 11.48; F113 1.52 -0.31 12.31; F116 -1.03 -1.15 12.31; F120 -0.49 1.47 12.31"}, {"state": "the surface with 2 PEt₃ on its Al atom", "formula": "Al₄₂P₂C₁₂H₃₀O₄₂F₄₂", "other_starts_relaxed_by_dft_lie_higher_by_eV": [0.11, 0.18, 0.26], "bonded_neighbours_Å": {"Al104": "F116 1.72, F113 1.73, F120 1.75, P127 2.52, P149 2.70"}, "bonds_that_tie_it_to_the_surface_Å": {"Al104": [1.72, 1.73, 1.75]}, "ligands'_bonds_to_metal_atoms_Å": ["PEt₃: P127–Al104 2.52", "PEt₃: P149–Al104 2.70"], "rise_from_its_starting_place_Å": 1.82, "bader_charges_e": {"Al104": 2.52, "P127": 1.42, "P149": 1.42, "sum over the ligands": 0.25}, "gap_eV": {"r²SCAN+rVV10": 4.98, "HSE06-D3(BJ)": 5.82}, "band_edges_from_the_vacuum_eV": {"r²SCAN+rVV10": {"highest_filled": -5.44, "lowest_empty": -0.46}, "HSE06-D3(BJ)": {"highest_filled": -6.32, "lowest_empty": -0.5}}, "dipole_e_Å": 2.42, "positions_Å": "Al104 -0.01 -0.10 13.30; F113 1.52 -0.27 12.52; F116 -1.12 -1.15 12.50; F120 -0.46 1.39 12.47; P127 0.74 -1.68 15.11; C128 1.53 -3.31 14.84; C129 2.08 -3.98 16.09; C130 1.99 -0.78 16.12; C131 3.35 -0.69 15.43; C132 -0.67 -2.07 16.21; C133 -1.67 -3.01 15.55; H134 0.77 -3.94 14.37; H135 2.30 -3.17 14.09; H136 1.31 -4.15 16.84; H137 2.49 -4.95 15.81; H138 2.88 -3.41 16.55; H139 1.62 0.22 16.31; H140 2.06 -1.28 17.10; H141 3.28 -0.16 14.49; H142 4.05 -0.16 16.07; H143 3.77 -1.68 15.22; H144 -0.28 -2.49 17.14; H145 -1.16 -1.13 16.47; H146 -1.25 -3.99 15.33; H147 -2.04 -2.61 14.60; H148 -2.54 -3.16 16.20; P149 -0.88 1.48 15.31; C150 -0.81 1.23 17.15; C151 -0.88 2.51 17.97; C152 -2.66 1.89 15.11; C153 -3.56 0.66 15.15; C154 0.00 3.05 15.04; C155 1.51 2.96 15.27; H156 -1.67 0.59 17.39; H157 0.07 0.65 17.42; H158 -1.75 3.12 17.72; H159 0.01 3.12 17.84; H160 -0.96 2.26 19.03; H161 -2.92 2.60 15.90; H162 -2.76 2.41 14.16; H163 -4.60 0.95 14.98; H164 -3.52 0.15 16.12; H165 -3.30 -0.06 14.37; H166 -0.46 3.82 15.67; H167 -0.20 3.33 14.01; H168 1.76 2.72 16.31; H169 1.98 3.90 15.01; H170 1.96 2.20 14.63"}, {"state": "PEt₃", "formula": "PC₆H₁₅", "other_starts_relaxed_by_dft_lie_higher_by_eV": [0.1], "bader_charges_e": {"P1": 1.51}}, {"state": "the surface without its Al atom and 3 F", "formula": "Al₄₁O₄₂F₃₉", "bonded_neighbours_Å": {"O74": "Al96 1.75, Al70 1.79, Al62 1.88", "O79": "Al92 1.75, Al69 1.79, Al62 1.88", "O73": "Al95 1.75, Al67 1.79, Al62 1.88", "Al96": "O74 1.75, O78 1.82, O83 1.86, F112 1.85, F118 1.86", "Al92": "O79 1.75, O76 1.82, O82 1.86, F106 1.85, F116 1.86", "Al95": "O73 1.75, O81 1.82, O88 1.86, F115 1.85, F111 1.86", "F116": "Al103 1.78, Al92 1.86", "F111": "Al99 1.78, Al95 1.86"}, "gap_eV": {"r²SCAN+rVV10": 6.72, "HSE06-D3(BJ)": 7.78}, "dipole_e_Å": 0.28, "positions_Å": "O73 7.45 11.89 10.23; O74 6.58 9.39 10.23; O79 4.84 11.39 10.23; Al92 4.46 12.93 10.98; Al95 8.96 11.46 10.98; Al96 5.44 8.29 10.98; F111 8.82 12.80 12.26; F116 3.37 12.13 12.26"}, {"state": "AlF₃(PEt₃)₂", "formula": "AlP₂C₁₂H₃₀F₃", "other_starts_relaxed_by_dft_lie_higher_by_eV": [0.08], "bonded_neighbours_Å": {"Al1": "F4 1.70, F3 1.70, F2 1.70, P27 2.51, P5 2.52"}, "bader_charges_e": {"Al1": 2.56, "F2": -0.9, "F3": -0.9, "F4": -0.9, "P5": 1.52, "P27": 1.53}, "homo_lumo_gap_eV": {"r²SCAN+rVV10": 5.54, "HSE06-D3(BJ)": 5.86}, "positions_Å": "Al1 10.13 10.79 9.77; F2 10.65 10.24 8.25; F3 8.77 11.80 9.87; F4 10.97 10.32 11.16; P5 11.61 12.80 9.45; C6 11.19 14.28 10.45; C7 10.62 13.94 11.83; C8 11.57 13.41 7.72; C9 10.15 13.56 7.18; C10 13.40 12.53 9.72; C11 13.76 12.24 11.17; H12 12.08 14.92 10.53; H13 10.45 14.85 9.88; H14 11.31 13.33 12.41; H15 9.70 13.37 11.72; H16 10.40 14.84 12.39; H17 12.12 14.35 7.66; H18 12.11 12.66 7.13; H19 10.16 13.94 6.16; H20 9.56 14.25 7.78; H21 9.63 12.60 7.18; H22 13.95 13.40 9.34; H23 13.67 11.68 9.09; H24 14.82 11.98 11.26; H25 13.17 11.42 11.57; H26 13.58 13.12 11.80; P27 8.66 8.76 9.94; C28 9.42 7.30 9.16; C29 10.73 6.91 9.83; C30 8.26 8.24 11.65; C31 7.49 6.93 11.81; C32 7.03 8.93 9.11; C33 7.17 9.51 7.70; H34 9.61 7.59 8.12; H35 8.71 6.46 9.14; H36 11.22 6.09 9.29; H37 11.42 7.75 9.86; H38 10.58 6.58 10.86; H39 9.21 8.21 12.19; H40 7.70 9.08 12.09; H41 6.52 6.97 11.30; H42 7.29 6.73 12.86; H43 8.05 6.09 11.41; H44 6.52 7.96 9.09; H45 6.44 9.60 9.73; H46 7.64 10.49 7.74; H47 7.78 8.87 7.06; H48 6.19 9.61 7.24"}, {"state": "AlF₃", "formula": "AlF₃", "bonded_neighbours_Å": {"Al1": "F4 1.63, F3 1.63, F2 1.63"}, "bader_charges_e": {"Al1": 2.6, "F4": -0.87}}]}, "run_times": ["r²SCAN+rVV10 relaxation in our DFT code, with the learned potential PET-MAD choosing the steps, 11 runs (122 to 170 atoms): 31 to 243 s each on 16 vCPUs (AMD EPYC, Intel Xeon).", "r²SCAN+rVV10 single point in our DFT code, with a search for lower electronic states, 11 runs (122 to 170 atoms): 44 to 161 s each on 16 vCPUs (AMD EPYC, AMD EPYC 9755, Intel Xeon, Intel Xeon 6975P-C).", "search for low forms with the learned potential PET-MAD and D3(BJ), 7 runs (122 to 170 atoms): 1,738 to 6,593 s each on 16 vCPUs (AMD EPYC, Intel Xeon).", "search for low forms with the learned potential PET-MAD and D3(BJ) (126 atoms): 1,660 s on 32 vCPUs (Intel Xeon).", "rev-vdW-DF2 single point in our DFT code, with a search for lower electronic states, 4 runs (122 to 170 atoms): 33 to 85 s each on 16 vCPUs (AMD EPYC, Intel Xeon).", "RPBE single point in our DFT code, with a search for lower electronic states, 4 runs (122 to 170 atoms): 27 to 51 s each on 16 vCPUs (AMD EPYC, Intel Xeon).", "HSE06-D3(BJ) single point in our DFT code, with a search for lower electronic states, 3 runs (122 to 126 atoms): 11 to 13 s each on one H200.", "ωB97M-V single point in our DFT code, with a search for lower electronic states, 3 runs (122 to 126 atoms): 25 to 26 s each on one H200.", "HSE06-D3(BJ) single point in our DFT code, with a search for lower electronic states (170 atoms): 20 s on one H100.", "ωB97M-V single point in our DFT code, with a search for lower electronic states (170 atoms): 27 s on one H100.", "search for a molecule's low forms with the learned potential OrbMol-v2, 3 runs (4 to 48 atoms): 21 to 375 s each on 8 vCPUs (AMD EPYC, Intel Xeon).", "r²SCAN+rVV10 relaxation of a molecule in our DFT code, with the learned potential OrbMol-v2 choosing the steps, 5 runs (4 to 48 atoms): 13 to 121 s each on 16 vCPUs (AMD EPYC).", "r²SCAN+rVV10 single point of a molecule in our DFT code, with a search for lower electronic states, 3 runs (4 to 22 atoms): 29 to 63 s each on 8 vCPUs (AMD EPYC).", "rev-vdW-DF2 single point of a molecule in our DFT code, with a search for lower electronic states, 2 runs (4 to 22 atoms): 18 to 40 s each on 8 vCPUs (AMD EPYC).", "RPBE single point of a molecule in our DFT code, with a search for lower electronic states, 2 runs (4 to 22 atoms): 10 to 18 s each on 8 vCPUs (AMD EPYC).", "HSE06-D3(BJ) single point of a molecule in our DFT code, with a search for lower electronic states (22 atoms): 15 s on one H200.", "ωB97M-V single point of a molecule in our DFT code, with a search for lower electronic states (22 atoms): 21 s on one H200.", "r²SCAN+rVV10 single point of a molecule in our DFT code, with a search for lower electronic states, 2 runs (48 atoms): 52 to 158 s each on 16 vCPUs (AMD EPYC, Intel Xeon).", "rev-vdW-DF2 single point of a molecule in our DFT code, with a search for lower electronic states (48 atoms): 64 s on 16 vCPUs (AMD EPYC).", "RPBE single point of a molecule in our DFT code, with a search for lower electronic states (48 atoms): 69 s on 16 vCPUs (Intel Xeon).", "HSE06-D3(BJ) single point of a molecule in our DFT code, with a search for lower electronic states (48 atoms): 15 s on one H100.", "ωB97M-V single point of a molecule in our DFT code, with a search for lower electronic states (48 atoms): 28 s on one H100.", "HSE06-D3(BJ) single point of a molecule in our DFT code, with a search for lower electronic states (4 atoms): 20 s on 8 vCPUs (AMD EPYC).", "ωB97M-V single point of a molecule in our DFT code, with a search for lower electronic states (4 atoms): 63 s on 8 vCPUs (AMD EPYC)."]}